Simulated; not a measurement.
{"formula": "C20H12CuN2O4", "space_group": "C2/c", "property": "pair of antisites", "of": {"defect": "N and O on each other's sites", "charge": 0}, "method": {"name": "r²SCAN+rVV10 supercell, relaxed in a fixed cell", "program": "dft", "known_error": "It wasn't checked against measurement; in our tests larger cells changed it by up to 0.52 eV, and may change it by more where the two atoms aren't neighbours or leave their sites."}, "notes": ["Only the neutral defect was calculated, though in a crystal with a gap a charged one may cost less.", "An element's sites are numbered in the order in which the structure lists them.", "The remaining notes are on the crystal's structure and ground state.", "r²SCAN binds monovalent Cu in oxides too weakly against divalent Cu and the metal, by about 0.1 eV for each Cu atom in our test against measurement. So it makes Cu₂O unstable against CuO and Cu, though the real one is stable.", "Without a U, the gap in r²SCAN+rVV10 of a compound with moments on an open d shell can be several times too narrow.", "r²SCAN+rVV10 can choose the wrong magnetic order, or give one to a crystal that really has none."], "caution": "The crystal's structure or ground state is in some doubt; see the notes after the results.", "values": {"energy_to_exchange_two_nearby_atoms_eV": null}, "structure": {"cell": {"a": 13.092, "b": 11.524, "c": 12.188, "beta": 111.05}, "sites": [["N", "8f", 0.0955, 0.2374, 0.2201], ["H", "8f", 0.0136, 0.3376, 0.6622], ["H", "8f", 0.0208, 0.3564, 0.4651], ["H", "8f", 0.1076, 0.1879, 0.7978], ["H", "8f", 0.157, 0.1935, 0.3954], ["H", "8f", 0.2249, 0.0646, 0.9586], ["H", "8f", 0.206, 0.4442, 0.6253], ["Cu", "4e", 0, 0.3568, 0.25], ["C", "8f", 0.0321, 0.2921, 0.0175], ["C", "8f", 0.0359, 0.2802, 0.907], ["C", "8f", 0.0991, 0.2222, 0.1105], ["C", "8f", 0.1049, 0.1967, 0.8853], ["C", "8f", 0.1621, 0.1775, 0.3098], ["C", "8f", 0.1706, 0.1274, 0.9741], ["C", "8f", 0.1707, 0.1386, 0.0896], ["C", "8f", 0.175, 0.4892, 0.3203], ["C", "8f", 0.2382, 0.0985, 0.2975], ["C", "8f", 0.2423, 0.0766, 0.188], ["O", "8f", 0.0928, 0.4774, 0.2242], ["O", "8f", 0.1881, 0.4336, 0.4114]], "relaxed_in": "r²SCAN+rVV10", "starting_structure": "a measured one from the Crystallography Open Database"}, "ground_state": {"method": "r²SCAN+rVV10", "program": "dft", "energy_above_hull_meV_per_atom": 228, "magnetic_order": "ferromagnetic", "kind_of_order_is_decided_in_this_method": false}, "notes_on_the_results": {"notes": ["Its energy isn't settled. It changes the moments of atoms over 5.1 Å away by up to 1.3 μB, so the supercell has left the crystal's magnetic state. In a supercell of 78 atoms that repeats every 8.7 Å, the calculation gave 3.88 eV for the exchange of N–O1 (2.77 Å). The cell's net moment changed by −2.00 μB. A lone swap's energy in this crystal may be very different, so nothing here counts as a value. A learned potential (PET-OMat) finds the crystal itself ready to distort, which may be its own error, so DFT started from the undistorted crystal. Other minima weren't looked for, and one may be lower.", "The remaining notes are on the crystal's structure and ground state.", "The crystal's relaxation moved far from the starting structure.", "Its cell's c ends 8% shorter than in the measured structure from which it began. The calculation leaves out thermal and zero-point expansion.", "The magnetic order is undecided, since the lowest states are too close to rank with confidence."]}, "run_times": {"this_property": ["The learned potential PET-OMat, relaxations of a supercell with an antisite pair (78 atoms, 2 defect positions): 2.1 min on 16 vCPUs (AMD EPYC).", "r²SCAN+rVV10 relaxation in a fixed cell, 3 runs (78 atoms, 9 k-points, spin-polarised): from 30 s (7 steps) to 79 s (14 steps) on 16 vCPUs (AMD EPYC), summing to 3.0 min.", "r²SCAN+rVV10 single point, 5 runs (78 atoms, spin-polarised): from 14 s (9 k-points) to 79 s (18 k-points) on 16 vCPUs, summing to 3.3 min.", "Together these used 2.2 vCPU-hours.", "Its runs, timed or not, include those on the perfect crystal."]}}